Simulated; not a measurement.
{"formula": "Mg2Rh5SnP2", "space_group": "P4/mbm", "property": "Bader charges", "method": {"name": "r²SCAN, with Bader's analysis of the density", "program": "our DFT code", "known_error": "In our tests on over 100 crystals, our DFT code's and VASP's mean charges of an element differed by 0.01 e in the median, and by about 0.3 e at most, in perchlorates, where our DFT code's match a calculation with all the electrons."}, "notes": ["Sites are numbered by element in the order of the structure's list, and are given only where an element's atoms differ by 0.05 e or more.", "A Bader charge is not an oxidation state: in a salt it's usually smaller, and in an alloy it also counts how the atoms share the space.", "Our own script averages the atoms' charges, and gives any maximum of the density on a bond between two like atoms of a non-metal or metalloid to those atoms.", "Electrons between the atoms, as in an electride, count as an atom's unless the density has a maximum there.", "The values leave out spin–orbit coupling."], "values": {"mean_charges_e": {"Mg": 1.66, "Rh": -0.64, "Sn": 0.48, "P": -0.3}, "charges_of_unlike_sites_e": {"Rh1": -0.57, "Rh2": -0.66}, "mean_basin_volumes_Å3": {"Mg": 5.7, "Rh": 18.9, "Sn": 17.5, "P": 13.7}}, "structure": {"cell": {"a": 9.407, "c": 3.412}, "sites": [["Mg", "4g", 0.1726, 0.6726, 0], ["Rh", "2c", 0, 0.5, 0.5], ["Rh", "8j", 0.0738, 0.2155, 0.5], ["Sn", "2a", 0, 0, 0], ["P", "4g", 0.3736, 0.8736, 0]], "relaxed_in": "r²SCAN", "starting_structure": "a calculated one from the Alexandria database"}, "ground_state": {"method": "r²SCAN", "program": "our DFT code", "energy_above_hull_meV_per_atom": 55, "magnetic_order": "none"}, "run_times": {"this_property": ["Our DFT code, r²SCAN single point with Bader charges (20 atoms, 288 k-points): 24 s on 16 vCPUs (Intel Xeon)."]}}